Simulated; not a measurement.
{"material": "amorphous Sn₆₀Zn₄₀ oxide", "nominal_atomic_percent": {"O": 61.54, "Sn": 23.08, "Zn": 15.38}, "how_its_cells_were_made": "The learned potential PET-MAD-S 1.6 cooled 6 melts of about 100 atoms (starting temperature 3200 to 3500 K) at 69 to 77 K/ps, with its pressure corrected to DFT's, to 45% of their starting temperature, and then to 300 K in a few ps. VASP, in r²SCAN+rVV10 without spin, then relaxed each glass's atoms and volume at 0 K. Springs kept the hot anions from pairing. So fast a quench leaves more disorder than a real glass has, and the composition may really crystallise or unmix.", "cell": "Number 5 of 6. One cell's values scatter about the glass's.", "atoms_in_the_cell": {"O": 62, "Sn": 23, "Zn": 16}, "structure": {"method": "A learned potential's quench, last relaxed in r²SCAN+rVV10 by our DFT code.", "cubic_cell_side_angstrom": 10.703, "positions_angstrom": {"O": [[9.29, 5.63, 0.44], [1.12, 9.92, 2.08], [1.75, 6.88, 1.27], [1.19, 5.81, 9.67], [2.93, 4.69, 2.22], [3.39, 4.66, 7.92], [4.73, 7.68, 0.81], [6.78, 8.11, 9.83], [6.93, 6.32, 2.15], [8.73, 3.49, 2.31], [6.96, 0.07, 10.03], [3.19, 1.75, 2.0], [1.04, 8.67, 10.25], [4.3, 6.7, 3.26], [2.42, 10.22, 6.39], [7.71, 1.61, 7.69], [8.25, 5.04, 8.51], [0.54, 3.81, 1.17], [7.13, 9.49, 1.59], [5.96, 6.29, 7.97], [10.56, 0.6, 7.52], [6.11, 9.8, 7.53], [0.58, 3.93, 3.95], [2.8, 8.78, 3.88], [3.17, 4.5, 5.06], [5.79, 3.79, 7.11], [8.45, 8.93, 4.1], [8.75, 9.23, 7.16], [5.72, 3.99, 2.25], [9.86, 1.55, 5.04], [1.93, 0.42, 9.27], [4.75, 10.42, 3.45], [9.5, 10.47, 9.9], [4.26, 2.29, 4.54], [5.81, 8.1, 5.5], [9.44, 0.59, 2.43], [9.7, 8.09, 1.8], [0.62, 5.43, 6.99], [9.13, 5.74, 3.65], [0.89, 8.19, 7.52], [6.4, 5.45, 4.92], [5.55, 2.69, 9.68], [6.49, 1.38, 1.79], [4.53, 10.59, 9.56], [3.94, 5.35, 10.55], [8.31, 2.24, 10.63], [7.06, 2.87, 4.37], [3.39, 7.78, 8.93], [3.26, 7.16, 6.35], [1.92, 2.43, 6.7], [3.58, 9.9, 1.01], [7.0, 0.49, 5.11], [2.7, 2.88, 10.02], [1.69, 1.35, 4.02], [0.94, 6.89, 4.53], [9.38, 7.58, 9.37], [8.85, 6.51, 6.16], [0.31, 9.73, 4.97], [4.41, 1.47, 7.33], [6.4, 5.09, 10.56], [8.9, 3.94, 6.17], [10.48, 3.02, 9.1]], "Sn": [[8.15, 2.06, 5.83], [10.63, 7.16, 0.25], [5.94, 1.04, 8.51], [0.92, 0.87, 5.83], [1.8, 8.46, 5.59], [7.28, 5.28, 6.7], [10.2, 9.54, 3.14], [5.64, 9.43, 0.26], [10.39, 5.4, 5.18], [5.13, 4.57, 8.99], [2.61, 3.17, 3.51], [8.15, 0.49, 0.94], [2.78, 10.63, 2.86], [3.85, 3.16, 6.42], [2.17, 4.49, 0.3], [5.81, 1.4, 3.65], [2.88, 8.18, 0.16], [7.33, 9.33, 5.79], [7.77, 6.38, 9.92], [0.43, 9.91, 8.83], [7.38, 4.65, 3.31], [5.04, 5.77, 1.56], [2.21, 6.36, 7.95]], "Zn": [[10.2, 4.88, 2.34], [5.07, 8.03, 7.54], [4.5, 5.96, 5.07], [9.73, 7.57, 7.41], [9.23, 1.54, 8.91], [7.97, 9.39, 8.91], [10.02, 4.45, 8.0], [4.76, 8.54, 3.95], [9.63, 3.58, 0.14], [3.23, 1.14, 0.06], [2.32, 6.63, 3.15], [7.85, 7.88, 2.6], [6.54, 3.03, 0.65], [3.36, 10.62, 7.97], [10.0, 2.33, 3.26], [1.52, 2.32, 8.62]]}}, "density": {"method": "The volume that VASP's r²SCAN+rVV10 gave after the learned potential's quench.", "known_error": "It was 4% from the measured density (root mean square) in 45 oxide glasses and dense films.", "g_per_cm3": 6.46}, "thermal_conductivity": {"method": "Calculated by the harmonic theory of Allen and Feldman, in r²SCAN+rVV10 without spin, by our plane-wave PAW DFT code. That relaxed the cell's atoms again at its volume, to 0.003 eV/Å, and found its force constants by perturbation theory, at 500 eV and Γ. They were interpolated to 4×4×4 wavevectors, with the long-ranged forces of the Born charges. A mode's diffusivity sums its couplings to the others by the heat flux, and we gave that sum's delta function a Gaussian's standard deviation of 1 meV, which is four spacings of the lower half of the modes. The modes have Bose–Einstein statistics, and the structure is frozen at every temperature. Anharmonicity, the long free paths of sound waves, any electrons' heat and a film's interfaces are left out.", "known_error": "It usually reads low, and it failed its check on films. For about 55 bulk oxide glasses at room temperature, it gave a median 0.8 of the measured value, and 0.65 to 1.1 for eight in ten. About a quarter of those were measured as diffusivities, which we multiplied by our own heat capacities. For 19 oxide and nitride films the median was 0.8 too, but that range was 0.5 to 1.6, and it predicted the changes between one laboratory's films no better than assuming none. In–Zn and In–Ga–Zn oxides read 0.45 to 0.75, and no oxide of Hf or Zr could be checked. Other temperatures are nearly unchecked, and the cold values can be much lower still, as Si₃N₄'s was at 100 K.", "at_300_k_w_per_m_k": 0.854, "along_x_y_and_z_at_300_k_w_per_m_k": [0.869, 0.811, 0.882], "by_temperature_w_per_m_k": {"100 K": 0.465, "150 K": 0.618, "200 K": 0.726, "250 K": 0.801, "300 K": 0.854, "400 K": 0.918, "500 K": 0.953, "600 K": 0.974}}, "dielectric_response": {"method": "Perturbation theory in r²SCAN+rVV10 by our DFT code, on a shifted 2×2×2 mesh, with the ions' part from the harmonic modes at Γ. One soft mode can dominate that part in a cell.", "known_error": "These weren't themselves checked against measurements. In 356 oxide cells both constants were a median 2% above those of a method in VASP, whose static constant erred by about 25% against measured oxides. That one was 1.6 to 1.8 times too high for five of nine films with much La or Zr, and only 0.4 to 0.6 of the four highest measured constants, those of Nb₂O₅, SrTa₂O₆, LaLuO₃ and a bismuth borate.", "electronic_dielectric_constant": 4.4, "static_dielectric_constant": 15.1, "mean_born_charges_e": {"O": -2.09, "Sn": 4.11, "Zn": 2.21}}, "run_times": ["r²SCAN+rVV10 relaxation, perturbation theory with a field and Allen–Feldman sums in our DFT code (101 atoms): 755 s on 16 vCPUs (AMD EPYC)."]}